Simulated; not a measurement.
{"formula": "Mo6Co7", "space_group": "R-3m", "property": "surface energy and work function", "of": {"face": "(1 0 -1 1)", "termination": "Mo, with Co at 0.17 Å beneath it as cut"}, "method": {"name": "r²SCAN on a slab", "program": "dft", "known_error": "In our r²SCAN tests on four faces of Fe and Ni, work functions were 0.25 to 1.0 eV too low, and Fe's mean surface energy matched measurement; other magnets' are untested."}, "notes": ["The slab was started in the crystal's magnetic order, and no other was tried at the face.", "The surface stress is rough: in our test on one face of a metal, it went from 0.8 to 1.9 N/m with the mesh and the thickness.", "The moments are sizes, for each element's outermost atoms, however deep those lie. Each is within a sphere whose radius is about 0.4 of its atom's shortest bond, so a change in that bond at the face changes the value by that alone.", "The cut breaks 34.1 Mo–Co (2.63 to 2.85 Å), 24.4 Mo–Mo (2.41 to 3.00 Å) and 9.7 Co–Co (2.36 Å) bonds per nm², for the two new faces together.", "The slab is bare and stoichiometric. A learned potential (PET-OMat) chose its cut and starting positions, from which r²SCAN relaxed it. A reconstruction may have been missed, and no other thickness was tried.", "The remaining notes are on the crystal's structure and ground state.", "r²SCAN puts the magnetic metals Cr, Fe and Co too low in energy beside many of their compounds, so one that has been made can seem unstable, most of all where that element is among its competing phases.", "r²SCAN can give a metal moments that are too large, or that the real one lacks, and can choose the wrong order."], "caution": "The crystal's structure or ground state is in some doubt; see the notes after the results.", "values": {"surface_energy_J_per_m2": 3.01, "work_function_eV": 4.38, "tensile_surface_stress_averaged_over_directions_N_per_m": 1.8, "outer_atoms_move_out_from_slab_middle_A": {"Mo": -0.34}, "moment_within_spheres_of_topmost_atoms_μB": {"Co": 1.98}, "their_moment_within_spheres_in_the_crystal_μB": {"Co": 1.67}}, "structure": {"cell": {"a": 4.756, "c": 25.549}, "sites": [["Mo", "6c", 0, 0, 0.1666], ["Mo", "6c", 0, 0, 0.3479], ["Mo", "6c", 0, 0, 0.4529], ["Co", "3a", 0, 0, 0], ["Co", "18h", 0.1681, 0.8319, 0.9243]], "relaxed_in": "r²SCAN", "starting_structure": "a measured one from the Crystallography Open Database", "slab": {"atoms": 39, "thickness_A": 12.2, "surface_cell": {"a": 4.76, "b": 8.95, "gamma": 105.4}}}, "ground_state": {"method": "r²SCAN", "program": "dft", "energy_above_hull_meV_per_atom": 83, "magnetic_order": "ferromagnetic", "kind_of_order_is_decided_in_this_method": false}, "notes_on_the_results": {"notes": ["The remaining notes are on the crystal's structure and ground state.", "The magnetic order is undecided, since the lowest states are too close to rank with confidence."]}, "run_times": {"this_property": ["The learned potential PET-OMat, first guess at the structure, which DFT may not use (13 atoms): 12 s on 4 vCPUs (AMD EPYC).", "The learned potential PET-OMat, screening and relaxations of candidate slabs, 3 runs (at most 96 atoms): from 74 s (1 face) to 3.6 min (13 faces) on 16 vCPUs (AMD EPYC), summing to 6.2 min.", "r²SCAN relaxation in a fixed cell, 3 runs (spin-polarised, cell with vacuum): from 2.0 min (26 atoms, 64 k-points, 9 steps) to 4.3 min (39 atoms, 64 k-points, 8 steps) on 16 vCPUs (AMD EPYC), summing to 8.7 min.", "r²SCAN single point, 6 runs (spin-polarised): from 49 s (13 atoms, 1,152 k-points) to 4.1 min (39 atoms, 84 k-points, cell with vacuum) on 16 vCPUs (AMD EPYC), summing to 12 min.", "Together these used 7.1 vCPU-hours.", "These runs were for 3 cuts of its faces together."]}}